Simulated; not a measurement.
{"formula": "BAs", "space_group": "F-43m", "property": "the optical frequencies, with the atoms that move in each", "method": {"name": "lattice dynamics at Γ, starting from the crystal as relaxed in r²SCAN", "program": "our DFT code", "run_in": "r²SCAN", "as_run": ["Our DFT code calculated the vibrations at Γ by perturbation theory in r²SCAN, for the relaxed crystal."], "in_general": "The harmonic frequencies at the zone centre of the primitive cell are calculated in the ground state's own method and magnetic order, for a metal or an insulator. They leave out the longitudinal shift, anharmonicity and the rest of the zone, so they can't show that a crystal is stable. Against 15 or more crystals' measurements, r²SCAN's and HSE06's highest frequency was typically 2 or 3% off, more if soft. Our DFT code gives the force constants, or VASP the forces on displaced atoms, from which our own scripts take them. The scripts impose the crystal's symmetry and the acoustic sum rule, and find the modes."}, "notes": ["Our DFT code calculated the vibrations at Γ by perturbation theory in r²SCAN, for the relaxed crystal."], "structure": {"cell": {"a": 4.784}, "sites": [["B", "4a", 0, 0, 0], ["As", "4c", 0.25, 0.25, 0.25]], "relaxed_in": "r²SCAN", "starting_structure": "a measured one from the Crystallography Open Database"}, "values": {"lowest_optical_vibration_at_Γ_in_cm⁻¹": 698, "highest_vibration_at_Γ_without_the_longitudinal_shift_in_cm⁻¹": 698}, "notes_on_the_results": {"notes": ["Optical vibrations at Γ in cm⁻¹: 698 (×3). Its kinetic energy is 87% B and 13% As. In a polar crystal these are the transverse frequencies.", "Each element's frequency in cm⁻¹, if one of its atoms moved in every primitive cell, all in step, with the other atoms held, as a root mean square over sites and directions: B 652 and As 248. That leaves out the forces between an atom and its own copies, the nearest 3.4 Å away, so an atom that moved alone could be far faster. The root mean square of all the frequencies at Γ, with the three acoustic ones as zero, is 493 cm⁻¹."]}, "run_times": {"this_calculation": ["Our DFT code, r²SCAN DFPT Γ-point phonons with their ground state (2 atoms, 7×7×7 k-mesh): 8 s on 4 vCPUs (Intel Xeon)."]}}